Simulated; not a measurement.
{"formula": "ZrAsSe", "space_group": "Immm", "property": "relaxed structure and formation energy", "method": {"name": "r²SCAN", "program": "dft", "known_error": "On compounds other than oxides and halides in our tests, it missed measured formation enthalpies by 0.06 eV per atom and volumes by 1.6% on average. Its competing phases and elements may have used any of our builds. Put on one zero, their energies agreed within 0.13 meV per atom in nine of ten, but about one magnetic run in fifty ended in another state."}, "notes": ["A learned potential took the relaxation's first steps, and DFT finished it. No distortion of lower symmetry was looked for, except any that an order of spins or orbitals brings, so the crystal may be unstable against one.", "The hull is built from a list of measured and predicted phases of these elements, in the same method. Most of those were relaxed by a learned potential and then loosely by DFT, which in a few left the potential's cell as it was.", "In our tests the cohesive energies of 22 transition metals missed by 0.4 eV per atom on average, and a compound carries its elements' errors in proportion.", "The states at the Fermi level are averaged over about 0.1 eV.", "Our list of phases has no other structure of this formula, so none was compared."], "values": {"formation_energy_eV_per_atom": -1.278, "energy_above_hull_meV_per_atom": 0, "cohesive_energy_eV_per_atom": 4.97, "band_gap_eV": 0.0, "states_at_fermi_level_per_eV_per_atom": 0.13, "unenhanced_sommerfeld_coefficient_mJ_per_K2_per_mol_of_atoms": 0.32, "density_g_per_cm3": 6.57, "volume_Å3_per_atom": 20.65, "magnetic_order": "none", "dimensions_of_bonding": 3, "is_polar": false, "nearest_neighbours_Å": {"As–As": 2.49, "Zr–Se": 2.74}, "neighbours": {"Zr": "4 Se (2 at 2.74 and 2 at 2.81 Å), 4 As at 2.86 Å and 1 Zr at 3.39 Å", "As": "2 As at 2.49 and 2.74 Å and 4 Zr at 2.86 Å", "Se": "4 Zr (2 at 2.74 and 2 at 2.81 Å)"}, "lowest_mixture_of_other_formulas": [{"formula": "ZrAs2", "space_group": "Pnma", "share_of_atoms": 0.5, "formation_energy_eV_per_atom": -0.959, "structure_is_from": "the Materials Project"}, {"formula": "ZrSe2", "space_group": "P-3m1", "share_of_atoms": 0.5, "formation_energy_eV_per_atom": -1.577, "structure_is_from": "the Materials Project"}], "energy_above_that_mixture_meV_per_atom": -10}, "structure": {"cell": {"a": 3.685, "b": 5.233, "c": 12.853}, "sites": [["Zr", "4i", 0, 0, 0.3681], ["As", "4g", 0, 0.2377, 0], ["Se", "4j", 0.5, 0, 0.2106]], "relaxed_in": "r²SCAN", "before_relaxation": {"source": "a calculated one from the Alexandria database", "space_group": "Immm", "cell": {"a": 3.676, "b": 5.272, "c": 12.931}, "sites": [["Zr", "4i", 0, 0, 0.368], ["As", "4g", 0, 0.2423, 0], ["Se", "4j", 0.5, 0, 0.2086]]}}, "notes_on_the_results": {"notes": ["Through its 4 As and 4 Se, Zr shares faces with 3 Zr, edges with 6 Zr, and corners with 2 Zr.", "The formation energy is relative to ω-Zr (lower in r²SCAN than its usual form), black As (not its usual form) and trigonal Se.", "The relaxed crystal is itself among the listed phases, one from Alexandria.", "No lower state came from starting with parallel spins.", "It has no gap, as the valence and conduction bands overlap, by at least 0.30 eV."]}, "run_times": {"relaxation_and_ground_state": ["The learned potential PET-MAD, first guess at the structure, which DFT may not use (6 atoms): 9 s on 4 vCPUs (AMD EPYC).", "r²SCAN single point, 5 runs (6 atoms): from 10 s (320 k-points, light settings) to 22 s (800 k-points) on 4 vCPUs (AMD EPYC), summing to 76 s.", "r²SCAN relaxation (6 atoms, 320 k-points, 6 steps): 23 s on 4 vCPUs (AMD EPYC).", "r²SCAN single point with band energies, 2 runs (6 atoms, 432 k-points): 11 s (bands at 327 k-points) and 14 s (bands at 961 k-points) on 16 vCPUs (AMD EPYC).", "r²SCAN single point with band energies, 2 runs (6 atoms, 432 k-points): 13 s (bands at 37 k-points) and 15 s (bands at 56 k-points) on 4 vCPUs (AMD EPYC).", "Together these used 16 vCPU-minutes."]}}